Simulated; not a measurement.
{"formula": "Zr2V3Fe", "space_group": "P6_3/mmc", "property": "altermagnetism and spin splitting", "method": {"name": "r²SCAN", "program": "dft", "known_error": "Its classing of a given order agreed with a second analysis for all 137 antiferromagnets in our tests, so it is as sure as the calculated order and structure."}, "notes": ["The remaining notes are on the crystal's structure and ground state.", "r²SCAN puts the magnetic metals Cr, Fe and Co too low in energy beside many of their compounds, so one that has been made can seem unstable, most of all where that element is among its competing phases.", "r²SCAN can give a metal moments that are too large, or that the real one lacks, and can choose the wrong order."], "caution": "The crystal's structure or ground state is in some doubt; see the notes after the results.", "structure": {"cell": {"a": 5.287, "c": 8.059}, "sites": [["Zr", "4f", "1/3", "2/3", 0.0579], ["V", "6h", 0.8323, 0.6646, 0.25], ["Fe", "2a", 0, 0, 0]], "relaxed_in": "r²SCAN", "starting_structure": "a guess, made by putting other elements into another crystal's structure, and relaxing or resizing it with learned potentials"}, "values": {"is_altermagnet": false, "largest_spin_moment_within_a_sphere_μB": 2.05, "best_other_order_less_best_altermagnet_meV_per_magnetic_atom": -25}, "ground_state": {"method": "r²SCAN", "program": "dft", "energy_above_hull_meV_per_atom": 7, "magnetic_order": "antiferromagnetic"}, "notes_on_the_results": {"notes": ["In the calculated order, spins are opposed in all of the Fe–V pairs at 2.53 Å and in 2/3 of the V–V pairs at 2.63 Å. The real crystal's pattern can be another.", "It isn't an altermagnet, since a translation takes one spin's atoms to the other's, which makes the two spins' bands the same at every k-point. Of the orders that were searched, the best altermagnet lies 25 meV per V or Fe atom higher. That compares the best order of each sort on the structure and k-points of the search's rougher runs, and so leaves out what each gains by relaxing.", "The remaining notes are on the crystal's structure and ground state.", "In its magnetic order, a distortion strains the crystal by up to 0.3%, which is averaged out in the structure that is given."]}}